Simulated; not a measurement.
{"material": "amorphous Si₅₄B₃₁P₁₅ oxide", "nominal_atomic_percent": {"B": 10.62, "O": 65.75, "P": 5.14, "Si": 18.49}, "how_its_cells_were_made": "The learned potential PET-MAD-S 1.6 cooled 6 melts of about 102 atoms (starting temperature 4200 to 4500 K) at 120 K/ps, with its pressure corrected to DFT's, to 45% of their starting temperature, and then to 300 K in a few ps. VASP, in r²SCAN+rVV10 without spin, then relaxed each glass's atoms and volume at 0 K. Springs kept the hot anions from pairing. So fast a quench leaves more disorder than a real glass has, and the composition may really crystallise or unmix.", "cell": "Number 6 of 6. One cell's values scatter about the glass's.", "atoms_in_the_cell": {"B": 11, "O": 67, "P": 5, "Si": 19}, "structure": {"method": "A learned potential's quench, last relaxed in r²SCAN+rVV10 by our DFT code.", "cubic_cell_side_angstrom": 10.917, "positions_angstrom": {"B": [[9.09, 10.15, 5.31], [7.83, 7.45, 4.85], [3.81, 3.28, 1.42], [0.12, 9.52, 1.54], [2.67, 5.54, 4.42], [10.39, 6.76, 4.7], [5.38, 2.27, 8.52], [8.87, 9.7, 0.48], [10.14, 9.77, 7.64], [9.77, 1.26, 8.11], [10.08, 4.93, 3.02]], "O": [[3.31, 8.76, 0.62], [7.97, 10.7, 4.78], [5.15, 7.87, 10.01], [0.62, 9.85, 7.23], [1.82, 7.89, 9.49], [5.98, 3.31, 9.13], [7.09, 2.13, 4.85], [5.59, 8.99, 6.77], [4.83, 6.8, 5.57], [9.03, 8.52, 10.7], [9.83, 4.26, 10.61], [9.78, 10.9, 8.51], [9.4, 1.74, 3.61], [4.79, 7.17, 2.9], [9.72, 9.85, 1.57], [6.16, 4.58, 3.38], [7.1, 6.52, 1.82], [7.62, 7.78, 8.73], [10.64, 6.0, 6.09], [5.93, 5.49, 10.24], [7.35, 7.07, 6.07], [3.58, 5.95, 9.48], [9.11, 7.27, 4.52], [0.83, 9.24, 2.71], [6.43, 1.91, 0.14], [0.61, 3.81, 7.07], [9.62, 6.42, 9.54], [2.43, 3.39, 1.4], [4.99, 10.48, 10.58], [10.74, 3.8, 2.54], [1.72, 6.0, 7.61], [3.54, 4.82, 3.71], [0.61, 2.23, 10.71], [10.07, 8.52, 8.43], [10.13, 10.11, 4.36], [10.04, 1.64, 6.79], [3.28, 10.16, 6.82], [9.2, 9.68, 6.54], [7.27, 0.94, 2.44], [7.91, 10.59, 0.2], [7.0, 8.1, 3.93], [4.76, 3.05, 5.16], [7.16, 4.09, 0.94], [0.41, 7.94, 4.85], [8.71, 4.88, 2.99], [4.29, 1.57, 9.05], [2.62, 10.37, 9.53], [0.98, 5.44, 10.02], [5.86, 1.94, 7.28], [1.96, 4.89, 5.41], [9.04, 1.96, 0.7], [4.12, 9.11, 4.56], [0.86, 1.45, 2.29], [2.61, 6.89, 4.3], [9.53, 2.28, 9.0], [0.79, 9.51, 0.37], [1.71, 1.32, 6.67], [1.61, 10.17, 4.87], [4.46, 2.77, 2.52], [5.97, 8.86, 1.45], [5.44, 6.51, 7.96], [4.49, 3.7, 0.34], [5.17, 0.39, 5.35], [10.81, 5.83, 3.72], [2.92, 1.1, 0.48], [0.59, 2.58, 4.72], [10.48, 6.32, 1.04]], "P": [[0.94, 5.22, 6.52], [8.97, 7.89, 9.27], [5.1, 6.42, 9.46], [10.45, 5.67, 10.65], [0.5, 9.31, 4.22]], "Si": [[10.83, 2.37, 3.26], [5.73, 1.86, 5.69], [9.98, 2.63, 10.5], [7.94, 1.14, 3.89], [2.03, 6.35, 9.18], [1.78, 10.61, 6.5], [6.27, 7.69, 2.53], [0.49, 2.32, 6.29], [4.1, 7.52, 4.31], [2.12, 9.14, 10.47], [4.79, 3.8, 3.72], [4.58, 9.92, 5.89], [5.89, 7.39, 6.65], [1.68, 2.02, 0.99], [3.74, 0.5, 10.11], [7.29, 4.98, 2.27], [6.04, 3.55, 10.77], [4.89, 9.0, 0.27], [7.62, 1.15, 0.87]]}}, "density": {"method": "The volume that VASP's r²SCAN+rVV10 gave after the learned potential's quench.", "known_error": "It was 4% from the measured density (root mean square) in 45 oxide glasses and dense films.", "g_per_cm3": 2.4}, "thermal_conductivity": {"method": "Calculated by the harmonic theory of Allen and Feldman, in r²SCAN+rVV10 without spin, by our plane-wave PAW DFT code. That relaxed the cell's atoms again at its volume, to 0.003 eV/Å, and found its force constants by perturbation theory, at 500 eV and Γ. They were interpolated to 4×4×4 wavevectors, with the long-ranged forces of the Born charges. A mode's diffusivity sums its couplings to the others by the heat flux, and we gave that sum's delta function a Gaussian's standard deviation of 1.6 meV, which is four spacings of the lower half of the modes. The modes have Bose–Einstein statistics, and the structure is frozen at every temperature. Anharmonicity, the long free paths of sound waves, any electrons' heat and a film's interfaces are left out.", "known_error": "It usually reads low, and it failed its check on films. For about 55 bulk oxide glasses at room temperature, it gave a median 0.8 of the measured value, and 0.65 to 1.1 for eight in ten. About a quarter of those were measured as diffusivities, which we multiplied by our own heat capacities. For 19 oxide and nitride films the median was 0.8 too, but that range was 0.5 to 1.6, and it predicted the changes between one laboratory's films no better than assuming none. In–Zn and In–Ga–Zn oxides read 0.45 to 0.75, and no oxide of Hf or Zr could be checked. Other temperatures are nearly unchecked, and the cold values can be much lower still, as Si₃N₄'s was at 100 K.", "at_300_k_w_per_m_k": 0.861, "along_x_y_and_z_at_300_k_w_per_m_k": [0.779, 0.957, 0.849], "by_temperature_w_per_m_k": {"100 K": 0.41, "150 K": 0.577, "200 K": 0.698, "250 K": 0.79, "300 K": 0.861, "400 K": 0.964, "500 K": 1.03, "600 K": 1.08}}, "dielectric_response": {"method": "Perturbation theory in r²SCAN+rVV10 by our DFT code, on a shifted 2×2×2 mesh, with the ions' part from the harmonic modes at Γ. One soft mode can dominate that part in a cell.", "known_error": "These weren't themselves checked against measurements. In 356 oxide cells both constants were a median 2% above those of a method in VASP, whose static constant erred by about 25% against measured oxides. That one was 1.6 to 1.8 times too high for five of nine films with much La or Zr, and only 0.4 to 0.6 of the four highest measured constants, those of Nb₂O₅, SrTa₂O₆, LaLuO₃ and a bismuth borate.", "electronic_dielectric_constant": 2.31, "static_dielectric_constant": 4.55, "mean_born_charges_e": {"B": 2.39, "O": -1.61, "P": 3.71, "Si": 3.31}}, "run_times": ["r²SCAN+rVV10 relaxation, perturbation theory with a field and Allen–Feldman sums in our DFT code (102 atoms): 389 s on 16 vCPUs (AMD EPYC)."]}